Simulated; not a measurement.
{"formula": "CrRhAl5", "space_group": "P4/mmm", "property": "orbital make-up of the electronic states", "method": {"name": "r²SCAN, with Löwdin's projections of the states", "program": "our DFT code", "known_error": "In our tests on 61 crystals, our DFT code and VASP agreed within 0.05 eV on a centre and 1 point on a share nine times in ten, but another choice of orbitals often changes a share by 10 to 60% of itself, and typically moves a centre by 0.1 eV, or by 0.3 for an early metal's d and 0.7 for a metal's p."}, "notes": ["Our DFT code projects the states on free atoms' orbitals, made orthogonal by Löwdin's method, and our own script averages over energy, so counts and shares are approximate.", "A shell's centre is the mean energy of the middle 80% of its filled states, over all its element's atoms, and its marks are the means around their 10% and 90% points. Its count includes its share of the bonds, so a formally empty shell has one too.", "Energies are from the Fermi level, and states are counted down to −12 eV, or −17 for Cr 3d and Al 3p. A shell may have gaps between its marks, so its centre is a mean and needn't be a level. Weight in a distant band can pull a mark far out, and the centre too.", "Densities of states are of both spins, and are converged to about 5%, except beside narrow peaks and in dips. Those at the Fermi level are averaged over about 0.1 eV, so beside a steep edge they take in its tail.", "The rest of the states lies in shells that aren't named, such as most elements' outer s, or in no orbital, as between the atoms. Most metals' empty p shells aren't projected on, so their neighbours' counts and shares take in part of that weight.", "The remaining notes are on the crystal's structure and ground state.", "r²SCAN puts the magnetic metals Cr, Fe and Co too low in energy beside many of their compounds, so one that has been made can seem unstable, most of all where that element is among its competing phases.", "r²SCAN can give a metal moments that are too large, or that the real one lacks, and can choose the wrong order."], "values": {"filled_shells": {"Cr 3d": {"electrons_per_atom": 5.2, "centre_eV": -2.11, "lower_mark_eV": -4.4, "upper_mark_eV": -0.6}, "Rh 4d": {"electrons_per_atom": 8.6, "centre_eV": -3.56, "lower_mark_eV": -5.3, "upper_mark_eV": -1.6}, "Al 3p": {"electrons_per_atom": 2.1, "centre_eV": -3.98, "lower_mark_eV": -7.9, "upper_mark_eV": -0.9}}, "states_at_the_fermi_level_per_eV_per_atom": 0.34, "mean_states_per_eV_per_atom_in_ranges_from_the_fermi_level": {"−1.5 to 0 eV": 0.43, "−0.3 to 0 eV": 0.36, "0 to 0.3 eV": 0.3, "0 to 1.5 eV": 0.33}, "shares_at_the_fermi_level_percent": {"Al 3p": 42, "Cr 3d": 30, "Rh 4d": 15, "the rest": 13}, "states_at_the_fermi_level_per_eV_per_atom_of_its_element": {"Cr 3d": 0.72, "Rh 4d": 0.35, "Al 3p": 0.2}}, "structure": {"cell": {"a": 4.148, "c": 6.389}, "sites": [["Cr", "1a", 0, 0, 0], ["Rh", "1b", 0, 0, 0.5], ["Al", "1c", 0.5, 0.5, 0], ["Al", "4i", 0, 0.5, 0.2841]], "relaxed_in": "r²SCAN", "starting_structure": "a calculated one from the Alexandria database"}, "ground_state": {"method": "r²SCAN", "program": "our DFT code", "energy_above_hull_meV_per_atom": 66, "magnetic_order": "ferromagnetic"}, "notes_on_the_results": {"notes": ["Within 1.5 eV of the Fermi level the density of states, per eV and atom and averaged over about 0.1 eV, is highest (0.63) at the lower end of that range. Within 1.5 eV of the Fermi level it is lowest (0.28) at +0.30 eV."]}, "run_times": {"this_property": ["Our DFT code, r²SCAN single point with density of states (7 atoms, 486 k-points, 2,816-point k-mesh for the density of states, spin-polarised): 10 s on 16 vCPUs (AMD EPYC)."]}}